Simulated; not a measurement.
{"property": "how strain changes a hop's barrier", "host": "rutile GeO2", "formula": "GeO2", "defect": "an interstitial Si", "symbol": "Si_i", "method": "Plane-wave PAW DFT, in a supercell of 144 sites with one k-point away from Γ, Gaussian smearing of 0.01 eV and no symmetry, at 0 K and without vibrations, dispersion or spin–orbit coupling. The starts are the lowest form and the highest saddle of the lowest path for long-range travel that a search with elastic bands had found in r²SCAN, without strain and with an older build. r²SCAN relaxed the atoms to 0.005 eV/Å without strain, and to 0.01 at each strain of the series. The saddle, to twice those forces, came from a minimum-mode search that tested its curvature and order once but not its ends, and was mostly followed by relaxations across that mode and our own Newton steps along it. HSE06 and PBEsol each moved the atoms again, without strain. Each method has its own lattice and elastic constants, and its cutoff's middle is 570 eV in r²SCAN, 510 eV in HSE06 and 510 eV in PBEsol. Each relaxed cell was searched for lower electronic states. A strained one starts from the unstrained structure and magnetic order, so another form may come lower under strain. Dipoles come from the stress less the perfect supercell's, averaged over the defect's own symmetry. Charged formation energies have Kumagai and Oba's correction, with r²SCAN's static permittivity and its slope in the strain. Their dipoles take the band edge's own slope, in place of the program's estimated offset. A barrier is a plain difference of energies.", "known_error": "This kind missed its check against measurements. The main methods missed five measured migration volumes, all small, by 93% of their mean size on average. Only one was in a host with a gap, germanium, where r²SCAN has the right sign but over twice the size. No saddle's anisotropy was checked. A migration volume can depend on the supercell's size, mostly in oxides and Ge. In r²SCAN a larger supercell changed 13 of 77 migration volumes by over 10% and 0.5 Å³, with a median of 19% among those. Ten of them were among the 32 in oxides, and two among the five in Ge.", "definitions": "Strain and stress are positive in tension. The conventional cell's a lies along x and its b in the plane of x and y, and tensors are listed as xx, yy, zz, yz, xz and xy. The elastic dipole is minus the formation energy's slope in the strain, with the atoms' chemical potentials fixed. The relaxation volume is that energy's slope in the pressure, where 1 Å³ is 6.24 meV/GPa. It's the crystal's change of volume at a fixed number of sites. An atom's listed neighbours are only its nearest, and may leave out bonds that are over about a tenth longer. A charged defect's values depend on where its electrons go, and have the Fermi level tied to the valence band's top unless they name the conduction band. Where a strain splits either edge, dipoles and slopes take its mean. The barrier is the saddle's energy over the lowest form's, which needn't lie beside it, and leaves out the defect's formation. The migration dipole is the saddle's less the mean over the lowest form's orientations, and a positive migration volume means that pressure raises the barrier. Under biaxial strain the crystal is a film on the named plane with a free face, and under uniaxial stress a bar along the named direction with free sides, both by linear elasticity. Slopes are for the printed orientation under each equivalent plane or direction. The series takes at each sign the one that lowers the energy most, as if the defect could turn, and does so for the form and the saddle separately, so it gives the easiest copy of this hop, which needn't be enough for long-range travel. The barrier's slopes hold only while a strain splits the lowest form's orientations by less than kT.", "notes": ["The search for this path had a higher r²SCAN barrier in a larger supercell, so the barrier here, and any rate from it, probably depends on the cell's size.", "This charge needn't be the stable one at a given Fermi level.", "Without strain, one such path runs only along one line, or any equivalent one, and the search found none as low that spreads further."], "host_crystal": {"space_group": "P4_2/mnm", "a_b_c_Å": {"r²SCAN": [4.412, 4.412, 2.87], "HSE06": [4.408, 4.408, 2.861], "PBEsol": [4.428, 4.428, 2.884]}, "volume_per_atom_Å3": {"r²SCAN": 9.31, "HSE06": 9.27, "PBEsol": 9.42}, "bulk_modulus_GPa": {"r²SCAN": 241, "HSE06": 244, "PBEsol": 220}, "elastic_constants_in_r²SCAN_GPa": {"C11": 324, "C12": 181, "C13": 177, "C33": 581, "C44": 157, "C66": 259}, "band_gap_eV": {"r²SCAN": 2.5, "HSE06": 3.85, "PBEsol": 1.58}, "gap_under_pressure_meV_per_GPa": {"r²SCAN": 51.4, "HSE06": 52.8, "PBEsol": 51.4}}, "lowest_form": {"charge": 4, "net_spin_μB": 0, "structure_in_r²SCAN": {"point_group_within_0.1_Å": "m", "in_words": "One Si lies between the sites, with 4 O at 1.60 to 1.69 Å. One Ge lies between the sites, with 4 O at 1.71 to 1.80 Å. A site of Ge, which in the perfect crystal has 6 neighbours at a mean 1.89 Å, is empty, with 6 O at 1.88 to 1.99 Å from its middle.", "nearest_atoms_Å": ["Si 0.24 1.54 0.00", "Ge -0.22 -1.57 0.00", "O -1.36 1.42 0.00", "O 0.83 0.95 -1.40", "O 0.83 0.95 1.40", "O 1.19 2.93 0.00", "O 1.47 -1.29 0.00", "O -0.94 -0.90 -1.46", "O -0.94 -0.90 1.46", "O -1.35 -2.97 0.00"]}, "Bader_charges_and_volumes_in_r²SCAN": "Si +3.31 e and 2.7 Å³; Ge +2.50 e and 6.6 Å³; the perfect host's Ge +2.61 e and 5.9 Å³; the perfect host's O -1.31 e and 11.0 Å³", "elastic_dipole_eV": {"r²SCAN": [38.5, 27.8, 21.3, 0.0, 0.0, -2.8], "HSE06": [38.8, 28.3, 21.7, 0.0, 0.0, -3.1], "PBEsol": [36.9, 23.9, 19.1, 0.0, 0.0, -2.2]}, "relaxation_volume_Å3": {"r²SCAN": 20.8, "HSE06": 20.9, "PBEsol": 20.9}, "relaxation_volume_with_the_Fermi_level_at_the_conduction_band_Å3": {"r²SCAN": 53.7, "HSE06": 54.7, "PBEsol": 53.9}}, "saddle": {"charge": 4, "net_spin_μB": 0, "structure_in_r²SCAN": {"point_group_within_0.1_Å": "-4", "in_words": "One Si lies between the sites, with 4 O at 1.64 Å. The host's other largest moves are Ge by 0.35 Å, Ge by 0.35 Å, Ge by 0.34 Å and Ge by 0.34 Å.", "nearest_atoms_Å": ["Si 0.00 0.00 0.00", "O 0.82 1.26 0.64", "O 1.24 -0.80 -0.72", "O -1.24 0.80 -0.72", "O -0.82 -1.26 0.64", "Ge -2.54 0.02 0.76", "Ge 2.54 -0.02 0.76", "Ge -0.02 -2.53 -0.86", "Ge 0.02 2.53 -0.86"]}, "Bader_charges_and_volumes_in_r²SCAN": "Si +3.31 e and 2.6 Å³", "elastic_dipole_eV": {"r²SCAN": [32.0, 32.0, 22.2, 0.0, 0.0, 0.0], "HSE06": [32.5, 32.5, 21.8, 0.0, 0.0, 0.0], "PBEsol": [30.0, 30.0, 20.8, 0.0, 0.0, 0.0]}, "relaxation_volume_Å3": {"r²SCAN": 20.3, "HSE06": 20.3, "PBEsol": 20.8}, "relaxation_volume_with_the_Fermi_level_at_the_conduction_band_Å3": {"r²SCAN": 53.2, "HSE06": 54.1, "PBEsol": 53.8}}, "hop": {"largest_moves_between_its_ends": "Si by (0.0, 0.0, 1.4) Å", "barrier_eV": {"r²SCAN": 0.82, "HSE06": 0.79, "PBEsol": 0.75}, "migration_dipole_eV": {"r²SCAN": [-1.2, -1.2, 0.8, 0.0, 0.0, 0.0], "HSE06": [-1.2, -1.2, 0.0, 0.0, 0.0, 0.0], "PBEsol": [-0.5, -0.5, 1.6, 0.0, 0.0, 0.0]}, "migration_volume_Å3": {"r²SCAN": -0.6, "HSE06": -0.7, "PBEsol": -0.1}, "slopes_of_the_barrier": {"meV_per_%_of_biaxial_strain": {"(0 0 1)": {"r²SCAN": 29, "HSE06": 24, "PBEsol": 20}}, "meV_per_%_of_strain_under_uniaxial_stress": {"[1 0 0], [0 1 0]": {"r²SCAN": 8, "HSE06": 7, "PBEsol": 5}}}, "classical_rates_with_an_assumed_prefactor_of_1e13_per_s": {"at_400_°C": {"log10_of_hops_per_s": {"r²SCAN": 6.9, "HSE06": 7.0, "PBEsol": 7.4}, "factor_at_1_GPa_of_pressure": {"r²SCAN": 1.1, "HSE06": 1.1, "PBEsol": 1.0}, "range_of_the_methods_in_decades": 0.5}}}, "agreement_of_the_methods": "Each of the defect's volumes and slopes has 3 methods. Of the 6 that aren't close to zero, they agree on every sign, and their range is a median 2% of the largest size.", "series_in_r²SCAN": {"hydrostatic_pressure": {"volume_change_%": [-1.5, 0.0, 1.5], "pressure_GPa": [3.79, 0.0, -3.44], "lowest_form": {"mean_distance_from_Si_to_its_4_nearest_O_Å": [1.636, 1.639, 1.642]}, "saddle": {"mean_distance_from_Si_to_its_4_nearest_O_Å": [1.634, 1.637, 1.641]}, "barrier_eV": [0.802, 0.816, 0.829]}, "biaxial_strain_on_(0 0 1)": {"strain_%": [-2.0, -1.0, 0.0, 1.0, 2.0], "stress_GPa": [-8.91, -4.21, 0.0, 3.72, 6.98], "volume_change_per_unit_strain": 1.39, "lowest_form": {"mean_distance_from_Si_to_its_4_nearest_O_Å": [1.634, 1.637, 1.639, 1.641, 1.643]}, "saddle": {"mean_distance_from_Si_to_its_4_nearest_O_Å": [1.626, 1.631, 1.637, 1.644, 1.65]}, "barrier_eV": [0.717, 0.776, 0.816, 0.835, 0.835]}, "uniaxial_stress_along_[1 0 0]_unless_another_is_named": {"strain_%": [-1.0, 0.0, 1.0], "stress_GPa": [-2.09, 0.0, 2.06], "volume_change_per_unit_strain": 0.37, "lowest_form": {"direction": ["[0 1 0]", null, "[1 0 0]"], "mean_distance_from_Si_to_its_4_nearest_O_Å": [1.642, 1.639, 1.643]}, "saddle": {"mean_distance_from_Si_to_its_4_nearest_O_Å": [1.643, 1.637, 1.647]}, "barrier_eV": [0.921, 0.816, 0.934]}}, "run_times": ["r²SCAN relaxation and search for lower states of the perfect supercell, in the DFT code (144 atoms): 155 s on 8 vCPUs (Intel Xeon).", "r²SCAN relaxation and search for lower states, in the DFT code (145 atoms): 168 s on 8 vCPUs (Intel Xeon).", "r²SCAN relaxations and searches for lower states under strain of the perfect supercell, in the DFT code, 4 runs (144 atoms): 183 to 333 s each on 8 vCPUs (AMD EPYC).", "r²SCAN relaxations and searches for lower states under strain, in the DFT code (145 atoms): 892 s on 8 vCPUs (AMD EPYC).", "r²SCAN saddle search and search for lower states, in the DFT code (145 atoms): 1,289 s on 8 vCPUs (Intel Xeon).", "r²SCAN saddle searches and searches for lower states under strain, in the DFT code (145 atoms): 2,013 s on 8 vCPUs (AMD EPYC).", "HSE06 relaxation and search for lower states of the perfect supercell, in the DFT code (144 atoms): 21 s on one H200.", "HSE06 relaxation and search for lower states, in the DFT code (145 atoms): 29 s on one H100.", "HSE06 saddle search and search for lower states, in the DFT code (145 atoms): 67 s on one H100.", "PBEsol relaxation and search for lower states of the perfect supercell, in the DFT code (144 atoms): 51 s on 8 vCPUs (AMD EPYC).", "PBEsol relaxation and search for lower states, in the DFT code (145 atoms): 120 s on 8 vCPUs (Intel Xeon).", "PBEsol saddle search and search for lower states, in the DFT code (145 atoms): 305 s on 8 vCPUs (Intel Xeon)."]}